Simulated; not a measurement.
{"formula": "RbGe3As3", "space_group": "Pnma", "property": "point defect", "of": {"defect": "Se on As's site", "site": ["As", "4c", 0.1156, 0.25, 0.4164]}, "method": {"name": "r²SCAN+rVV10 supercell at one k-point, searched from several starting structures in PBEsol, corrected for its size, and set against HSE06's band edges", "program": "VASP 6.6.1, with our DFT code for the band edges and the permittivity, and pydefect 0.10.1 for the correction"}, "notes": ["Charges from +1 to −1 were calculated, in a supercell of 84 atoms whose images lie 10.0 Å apart. There, at one mean-value k-point, away from Γ, VASP relaxed 13 defect structures with PBEsol, and then, with r²SCAN+rVV10, the best at each charge that the defect held. A relaxation stops, often at its first step in the second functional, once it is predicted to gain under 4 meV more in the first or 8 meV in the second, and that gain is counted. One that runs out of steps may have up to 50 meV left. The size correction (after Kumagai and Oba) uses a static permittivity of 9.3 to 14.5 by axis. Of three sites it is on the one that is lowest at a charge of +1, by 0.38 and 0.44 eV in PBEsol. Its other charges were started only there, and on another site its levels may differ.", "Only the nearest neighbours are listed, so longer bonds may be left out."], "caution": "The crystal's structure or ground state is in some doubt; see the notes after the results.", "values": {"host_band_gap_eV": 1.22, "stable_charges": [1, -1], "transition_levels": [{"charges": "+1/-1", "above_valence_band_eV": 0.77, "below_conduction_band_eV": 0.45}], "formation_energy_with_fermi_level_at_valence_band_top_eV": {"+1": 0.51, "0": 1.39, "-1": 2.05}, "formation_energy_with_fermi_level_in_mid_gap_eV": 1.12, "growth_for_these_energies": {"favours_the_defect": "most", "chemical_potentials_from_elements_at_0_K_eV": {"Se": -1.27, "As": -0.11}, "in_equilibrium_with": ["elemental Ge", "solid GeAs from the Materials Project", "solid Rb₃GeSe₃ (structure by analogy)"]}, "capture_of_a_carrier": {"charge_before": -1, "captures": "hole", "zero_phonon_line_eV": 0.66, "relaxation_energy_eV": 0.39, "mean_phonon_energy_meV": 12, "huang_rhys_factor": 33.6, "classical_barrier_to_nonradiative_capture_eV": 0.04, "emission_peak_if_radiative_eV": null, "emission_width_at_300_K_eV": null}}, "structure": {"cell": {"a": 9.999, "b": 3.823, "c": 19.118}, "sites": [["Rb", "4c", 0.2265, 0.25, 0.0424], ["Ge", "4c", 0.0181, 0.25, 0.6336], ["Ge", "4c", 0.311, 0.25, 0.342], ["Ge", "4c", 0.4117, 0.25, 0.7446], ["As", "4c", 0.0409, 0.25, 0.8663], ["As", "4c", 0.1156, 0.25, 0.4164], ["As", "4c", 0.2406, 0.25, 0.2209]], "relaxed_in": "r²SCAN+rVV10", "starting_structure": "a calculated one from the Materials Project"}, "ground_state": {"method": "r²SCAN+rVV10", "program": "our DFT code", "energy_above_hull_meV_per_atom": 0, "magnetic_order": "none"}, "notes_on_the_results": {"notes": ["Aligned by the mean electrostatic potential, HSE06's valence-band top lies 0.09 eV below r²SCAN+rVV10's, and its conduction-band bottom 0.19 eV above r²SCAN+rVV10's, whose gap is 0.94 eV with the supercell's settings. Unless it is said below, a deep level stays put while those edges move, so its depth changes by that edge's shift.", "The level (+1/−1) takes more than one electron at once (negative U), and there the charge 0 lies 0.11 eV higher.", "At a charge of +1, it has 3 Ge at 2.44 to 2.63 Å, where As had 3 Ge at 2.42 to 2.52 Å. At a charge of −1, it has 2 Ge at 2.51 Å, where As had 3 Ge at 2.42 to 2.52 Å (of which 1 Ge is now 3.07 Å away), and lies 0.8 Å off the site.", "At a charge of −1 the defect can capture a hole from the valence-band top, which frees 0.66 eV. The atoms then move, by 7.4 amu^½ Å in mass-weighted distance, and give 0.39 eV to phonons, so the emission peaks at 0.27 eV. By the forces that set off that motion, the phonons' mean energy is 12 meV, and so the Huang–Rhys factor is 34. That makes the band 0.16 eV wide at half its height in the cold, and 0.34 eV at 300 K. The two states' parabolas cross 0.04 eV up, which is the classical barrier to capture without light. Any error in HSE06's gap passes into these energies. This capture is at the level (0/−1), 0.66 eV above the valence-band top and 0.56 eV below the conduction-band bottom. That isn't among the levels above, since the state at a charge of 0 misses being stable by 0.11 eV where it comes nearest. In that state, with one unpaired electron and 49% of the atoms' spin on one Ge and one Se, it has 3 Ge at 2.55 to 2.66 Å, where As had 3 Ge at 2.42 to 2.52 Å, and lies 0.3 Å off the site. Stiff modes rule the phonons' mean energy, so the Huang–Rhys factor is a lower bound. By these energies so much of what the capture frees goes to phonons that it would hardly give light, so its peak and width are only for information. In our tests in GaN, this method's emission peaks were 0.15 to 0.9 eV too low.", "The remaining notes are on the crystal's structure and ground state.", "At its size, the gap in r²SCAN+rVV10 is typically 20 to 40% too narrow, by our tests, and can be under half the real one."], "on_the_method": {"known_error": "Twenty donors' levels were 0.15 eV from measured ones on average, but the seven deeper than 0.1 eV were 0.4 off and the worst 1.4; formation energies were 0.5 eV off for Schottky and Frenkel pairs, nearly all in halides, and a like calculation of neutral oxygen vacancies was 0.8 eV off."}}, "run_times": {"this_property": ["Our DFT code, r²SCAN single point (28 atoms, 12 k-points): 31 s on 4 vCPUs (Intel Xeon Platinum 8488C).", "Our DFT code, r²SCAN single point (28 atoms, 72 k-points): 12 s on 16 vCPUs (AMD EPYC).", "Our DFT code, r²SCAN single point with band energies, 2 runs (28 atoms): 16 s (32 k-points, bands at 4 k-points) and 25 s (12 k-points, bands at 46 k-points) on 16 vCPUs (AMD EPYC).", "Our DFT code, r²SCAN single point with band energies, 2 runs (28 atoms, 12 k-points): 27 s (bands at 15 k-points) and 34 s (bands at 7 k-points) on 4 vCPUs (Intel Xeon 6975P-C).", "Our DFT code, HSE06 single point with band energies (28 atoms, 18 k-points, bands at 4 k-points): 6.1 min on 32 vCPUs (AMD EPYC).", "Our DFT code, r²SCAN DFPT Γ-point phonons, permittivity and Born charges with their ground state (28 atoms, 32 k-points, 216-point k-mesh for the density and further k-points of its own for the field's response): 5.0 min on 32 vCPUs (AMD EPYC).", "pydefect, finite-size charge corrections, 13 runs: 2 to 3 s each on 4 vCPUs, summing to 35 s.", "Its runs, timed or not, include those on the perfect crystal, and any on an element, but not those behind its hull of competing phases."]}}